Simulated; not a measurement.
{"formula": "La2Fe4Sb5", "space_group": "Cm", "property": "orbital make-up of the electronic states", "method": {"name": "r²SCAN, with Löwdin's projections of the states", "program": "our DFT code", "known_error": "In our tests on 61 crystals, our DFT code and VASP agreed within 0.05 eV on a centre and 1 point on a share nine times in ten, but another choice of orbitals often changes a share by 10 to 60% of itself, and typically moves a centre by 0.1 eV, or by 0.3 for an early metal's d and 0.7 for a metal's p."}, "notes": ["Our DFT code projects the states on free atoms' orbitals, made orthogonal by Löwdin's method, and our own script averages over energy, so counts and shares are approximate.", "A shell's centre is the mean energy of the middle 80% of its filled states, over all its element's atoms, and its marks are the means around their 10% and 90% points. Its count includes its share of the bonds, so a formally empty shell has one too.", "Energies are from the Fermi level, and states are counted down to −12 eV, or −17 for La 5d, Sb 5s and Sb 5p. A shell may have gaps between its marks, so its centre is a mean and needn't be a level. Weight in a distant band can pull a mark far out, and the centre too.", "Densities of states are of both spins, and are converged to about 5%, except beside narrow peaks and in dips. Those at the Fermi level are averaged over about 0.1 eV, so beside a steep edge they take in its tail.", "The rest of the states lies in shells that aren't named, such as most elements' outer s, or in no orbital, as between the atoms. Most metals' empty p shells aren't projected on, so their neighbours' counts and shares take in part of that weight.", "The d shell of La is wide enough to take in part of the neighbours' states, so its weight in the filled states and at the Fermi level can be too high.", "The f shell of La is empty in the free atom, so its count is mixed in from other states, and its weight in the filled states and at the Fermi level depends much on the projection.", "These states are calculated without spin–orbit coupling, which would split Sb 5p.", "The remaining notes are on the crystal's structure and ground state.", "r²SCAN puts the magnetic metals Cr, Fe and Co too low in energy beside many of their compounds, so one that has been made can seem unstable, most of all where that element is among its competing phases.", "r²SCAN can give a metal moments that are too large, or that the real one lacks, and can choose the wrong order."], "structure": {"cell": {"a": 26.904, "b": 4.445, "c": 4.344, "beta": 99.09}, "sites": [["La", "2a", 0, 0, 0], ["La", "2a", 0.3063, 0, 0.3091], ["Fe", "2a", 0.105, 0, 0.6371], ["Fe", "2a", 0.6074, 0, 0.0883], ["Fe", "2a", 0.6558, 0, 0.6752], ["Fe", "2a", 0.7081, 0, 0.2095], ["Sb", "2a", 0.1619, 0, 0.1962], ["Sb", "2a", 0.4043, 0, 0.9043], ["Sb", "2a", 0.5469, 0, 0.5357], ["Sb", "2a", 0.7621, 0, 0.7649], ["Sb", "2a", 0.9032, 0, 0.4024]], "relaxed_in": "r²SCAN", "starting_structure": "a calculated one from the Alexandria database"}, "values": {"filled_shells": {"La 5d": {"electrons_per_atom": 2.2, "centre_eV": -2.66, "lower_mark_eV": null, "upper_mark_eV": -0.7}, "La 4f": {"electrons_per_atom": 0.2, "centre_eV": -1.69, "lower_mark_eV": -5.0, "upper_mark_eV": -0.3}, "Fe 3d": {"electrons_per_atom": 6.8, "centre_eV": -2.84, "lower_mark_eV": -4.6, "upper_mark_eV": -0.8}, "Sb 5s": {"electrons_per_atom": 1.6, "centre_eV": -9.68, "lower_mark_eV": -11.1, "upper_mark_eV": -5.6}, "Sb 5p": {"electrons_per_atom": 3.6, "centre_eV": -3.09, "lower_mark_eV": -5.7, "upper_mark_eV": -1.2}}, "states_at_the_fermi_level_per_eV_per_atom": 0.45, "mean_states_per_eV_per_atom_in_ranges_from_the_fermi_level": {"−1.5 to 0 eV": 0.68, "−0.3 to 0 eV": 0.42, "0 to 0.3 eV": 0.48, "0 to 1.5 eV": 0.71}, "shares_at_the_fermi_level_percent": {"Fe 3d": 54, "Sb 5p": 19, "La 5d": 14, "La 4f": 3, "Sb 5s": 2, "the rest": 7}, "states_at_the_fermi_level_per_eV_per_atom_of_its_element": {"La 5d": 0.35, "La 4f": 0.083, "Fe 3d": 0.67, "Sb 5s": 0.023, "Sb 5p": 0.19}}, "ground_state": {"method": "r²SCAN", "program": "our DFT code", "energy_above_hull_meV_per_atom": 97, "magnetic_order": "antiferromagnetic"}, "notes_on_the_results": {"notes": ["Part of La 5d lies far down, among the s bands, which pull its lower mark down to −8.1 eV, so that isn't given as a value.", "Within 1.5 eV of the Fermi level the density of states, per eV and atom and averaged over about 0.1 eV, is highest (1.13) at the upper end of that range. Within 1.5 eV of the Fermi level it is lowest (0.37) at −0.25 eV.", "The remaining notes are on the crystal's structure and ground state.", "The crystal's relaxation began in space group Imm2 with 11 atoms in the primitive cell, and didn't keep that symmetry."]}, "run_times": {"this_property": ["Our DFT code, r²SCAN single point with density of states (22 atoms, 256 k-points, 1,800-point k-mesh for the density of states, spin-polarised): 13 min on 16 vCPUs (AMD EPYC)."]}}